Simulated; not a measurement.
{"formula": "ZnV2O6", "space_group": "C2/m", "property": "vacancy", "of": {"defect": "V vacancy", "charge": 0}, "method": {"name": "r²SCAN supercell, relaxed in a fixed cell", "program": "dft", "known_error": "In 25 pure metals the vacancy's energy was 0.3 eV from the measured one on average and up to 1.1 eV off, and five vacancies other than O's in compounds with a gap were 0.2 to 1.1 eV too low; no alloy or metallic compound was checked, and of magnetic compounds only two oxides, whose O vacancies were 0.3 and 0.9 eV too high."}, "notes": ["It is in a supercell of 81 atoms that repeats every 10.0 Å.", "In the compound the chemical potential of V is at most its element's, and wherever it is lower, the vacancy costs less by as much.", "Only the neutral defect was calculated, though in a crystal with a gap a charged one may cost less.", "The remaining notes are on the crystal's structure and ground state.", "A measured crystal that otherwise matches it is reported with a distortion to a lower symmetry, which the calculated one lacks.", "In our tests on thirteen oxides of pentavalent V, the gap in r²SCAN was from 13% narrower than the measured one to 30% wider, and more often wider."], "structure": {"cell": {"a": 9.265, "b": 3.478, "c": 6.632, "beta": 110.34}, "sites": [["Zn", "2a", 0, 0, 0], ["V", "4i", 0.1958, 0, 0.6607], ["O", "4i", 0.0379, 0, 0.7276], ["O", "4i", 0.3059, 0, 0.4325], ["O", "4i", 0.3458, 0, 0.8888]], "relaxed_in": "r²SCAN", "starting_structure": "a calculated one from the Materials Project"}, "values": {"formation_energy_with_its_atom_put_in_its_element_eV": 11.56, "the_same_with_no_atom_moved_eV": 16.67, "element_as": "bcc V (space group Im-3m)", "change_of_net_moment_muB": 1.0}, "ground_state": {"method": "r²SCAN", "program": "dft", "energy_above_hull_meV_per_atom": 5, "magnetic_order": "none"}, "notes_on_the_results": {"notes": ["Relaxing moves the nearest atoms: 4 O by between 0.65 Å inwards and 0.01 Å outwards. That counts only the distance from the site, and the whole move is up to 1.74 Å. The distances that shorten by 0.4 Å or more, to under 3.6 Å, are 1 O–O from 2.68 to 1.28 Å, 1 O–O from 2.73 to 1.42 Å, 1 O–V from 3.85 to 2.81 Å, 1 O–Zn from 3.53 to 2.97 Å, 1 O–V from 3.93 to 3.53 Å, 1 O–O from 2.70 to 2.25 Å and 5 more, which may include new bonds.", "The crystal's gap in r²SCAN is 2.62 eV, and the vacancy leaves 1.0 empty states in it, about 1.7 eV above the valence band.", "A learned potential (PET-OMat) gave DFT its first guess. It also pushed the atoms around this vacancy to look for other minima, and the lowest that it reached in that way led DFT to a higher form. Six further starting structures for DFT had a new bond or two between the vacancy's anions. Those gave no clearly lower form. Also relaxed: the same site from a starting structure with bonded anions, 0.02 eV higher (its largest move is O's 1.52 Å and its shortest new contact is O–O at 1.27 Å); the same site from a pushed guess, 0.05 eV higher (its largest move is O's 1.50 Å and its shortest new contact is O–O at 1.27 Å); the same site from a starting structure with bonded anions, 1.72 eV higher (its largest move is O's 1.10 Å, its shortest new contact is O–O at 1.31 Å and its highest filled level lies about 1.4 eV above the valence band); the same site from a starting structure with bonded anions, 3.45 eV higher."]}, "run_times": {"this_property": ["The learned potential PET-OMat, relaxations of a supercell with a vacancy (80 atoms, 1 defect position): 2.1 min on 16 vCPUs (Intel Xeon).", "r²SCAN relaxation in a fixed cell, 19 runs (8 k-points): from 52 s (81 atoms, 6 steps) to 2.4 min (80 atoms, spin-polarised, 9 steps) on 16 vCPUs (AMD EPYC), summing to 33 min.", "r²SCAN single point, 22 runs (80 atoms, spin-polarised): from 39 s (8 k-points) to 2.4 min (3×3×3 k-mesh) on 16 vCPUs (AMD EPYC), summing to 23 min.", "r²SCAN single point, 2 runs (9 atoms): 9 s (72 k-points) and 18 s (243 k-points) on 4 vCPUs (AMD EPYC).", "Together these used 16 vCPU-hours.", "Its runs, timed or not, include those on the perfect crystal, but not any shared ones behind its element's energy."]}}